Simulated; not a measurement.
{"formula": "NaSc(BH4)4", "space_group": "Cmcm", "property": "band gap", "method": {"name": "HSE06, without phonons or spin–orbit coupling, but for the values that name the coupling", "program": "dft"}, "notes": ["HSE06's band edges were sought on its k-mesh, at points where the ground state's bands lie at or near their edges, and where its own levels pointed to a narrower gap. So a place that symmetry doesn't fix is usually taken from those bands, and is only rough.", "Coordinates of k are in the reciprocal axes of the conventional cell."], "values": {"band_gap_eV": 6.39, "gap_type": "indirect", "valence_top_at": "zone-boundary point k = (0, 1, 0)", "conduction_bottom_at": "near k = (0, 1, 0.37)", "least_direct_gap_eV": 6.42, "least_direct_gap_at": "near k = (0, 1, 0.18)", "band_gap_with_spin_orbit_eV": 6.39}, "structure": {"cell": {"a": 8.065, "b": 11.863, "c": 8.91}, "sites": [["Na", "4a", 0, 0, 0], ["Sc", "4c", 0, 0.35, 0.25], ["B", "8f", 0, 0.2386, 0.0387], ["B", "8g", 0.2347, 0.4632, 0.25], ["H", "8f", 0, 0.1835, 0.5737], ["H", "8f", 0, 0.3395, 0.0078], ["H", "8g", 0.1411, 0.019, 0.25], ["H", "8g", 0.2345, 0.8618, 0.25], ["H", "16h", 0.1226, 0.2217, 0.1182], ["H", "16h", 0.1486, 0.4826, 0.1394]], "relaxed_in": "r²SCAN", "starting_structure": "a calculated one from the Materials Project"}, "ground_state": {"method": "r²SCAN", "program": "dft", "energy_above_hull_meV_per_atom": 0, "band_gap_eV": 5.4, "magnetic_order": "none"}, "notes_on_the_results": {"notes": ["At their nearest, the two edges' k-points lie 0.26 Å⁻¹ apart.", "Spin–orbit coupling doesn't change the gap in r²SCAN on this structure, and so is taken not to change HSE06's."], "on_the_method": {"known_error": "In our tests on 19 crystals other than halides to which it gave over 6 eV, HSE06 missed the measured gap, mostly an edge of absorption, by 0.65 eV on average, and was usually too narrow."}}, "run_times": {"this_property": ["HSE06 single point with band energies (44 atoms, 3×3×3 k-mesh, bands at 9 k-points): 24 s on 16 vCPUs (AMD EPYC).", "r²SCAN+SOC single point with band energies (44 atoms, 36 k-points, with a search for the band edges over many further k-points): 15 s on 16 vCPUs (AMD EPYC).", "Together these used 10 vCPU-minutes.", "Of these, the runs added for a study of the band edges with spin–orbit coupling (methods run: r²SCAN+SOC) used 4.0 vCPU-minutes.", "A calculation may also rest on runs that weren't added for it."]}}